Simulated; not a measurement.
{"formula": "KNa2CeI6", "space_group": "R3", "property": "magnetic ground state among collinear orders", "method": {"name": "r²SCAN+U (U = 1 eV on Ce)", "program": "dft", "known_error": "On oxides and halides of Ce and uranium we have tested it on only two measured magnets, which are too few to give its error."}, "notes": ["The moments are spins alone, and a site's is that within a sphere whose radius is about 0.4 of its atom's shortest bond.", "The values with spin–orbit coupling rest on a further run, with no atom moved and the spins started along c. All the others leave it out. A small change in Ce's spin doesn't show that the coupling matters little.", "The electrons with a U may settle in several states, and this is the lowest that a search found in this cell. The moment on Ce is the spin alone, without the orbital moment, which opposes the spin and is usually larger.", "In our tests on UO₂, CeO₂ and CeF₃, the gap in r²SCAN+U was about 1 to 3 eV too narrow (against the measured gaps in Chen and Kaltsoyannis, J. Phys. Chem. C 126, 11426, 2022; Lukens et al., Chemical Science, 2023; and Itoh et al., Journal of Luminescence, 2009)."], "caution": "Some of these results are doubtful; see the notes after them.", "values": {"magnetic_order": "ferromagnetic", "kind_of_order_is_decided_in_this_method": false, "net_moment_μB_per_formula_unit": 1.0, "magnetisation_T": 0.027, "site_moments_μB": {"Ce": 1.03}, "with_spin_orbit": {"sizes_of_spin_moments_μB": {"Ce": 1.02}, "net_spin_moment_μB_per_formula_unit": 0.99}, "without_it_on_the_same_k_points": {"sizes_of_spin_moments_μB": {"Ce": 1.03}, "net_spin_moment_μB_per_formula_unit": 1.0}}, "structure": {"cell": {"a": 8.172, "c": 22.46}, "sites": [["K", "3a", 0, 0, 0], ["Na", "3a", 0, 0, 0.1906], ["Na", "3a", 0, 0, 0.7009], ["Ce", "3a", 0, 0, 0.5125], ["I", "9b", 0.0026, 0.3428, 0.7727], ["I", "9b", 0.0559, 0.7069, 0.2684]], "relaxed_in": "r²SCAN+U (U = 1 eV on Ce)", "starting_structure": "a calculated one from the Alexandria database"}, "ground_state": {"method": "r²SCAN+U", "program": "dft", "energy_above_hull_meV_per_atom": 21}, "notes_on_the_results": {"notes": ["The magnetic order is undecided, since the lowest states are too close to rank with confidence. One of them has opposed spins and no net moment, and the values are for another. The spins lie 8.2 Å or more apart and hardly couple, so they would be paramagnetic at all but the lowest temperatures.", "This is the lowest state found from five collinear starts. With the full k-points, and relaxed only where that promised a gain, the best other state, in which the share of Ce–Ce pairs that are opposed is none at 8.17 Å and all at 8.85 Å, lies within 0.1 meV per Ce of it."]}}